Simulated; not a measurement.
{"formula": "Be4Te3Se", "space_group": "P-4m2", "property": "point defect", "of": {"defect": "Se on Te's site", "site": ["Te", "2f", 0.5, 0.5, 0.2595]}, "method": {"name": "r²SCAN supercell at one k-point, searched from several starting structures in PBEsol, corrected for its size, and set against HSE06's band edges", "program": "VASP 6.6.1, with our DFT code for the band edges and the permittivity, and pydefect 0.10.1 for the correction"}, "notes": ["An electron that might trap itself beside it wasn't sought. Only the nearest neighbours are listed, so longer bonds may be left out. HSE06 often makes so wide a gap too narrow, by a few tenths of an eV or, in the widest, by over 2 eV, so levels may lie further from one edge or both than is given, and one just inside the true gap may be missed. The edges' error also passes into the formation energies of charged states, and of those with a shallow or localised carrier.", "The remaining notes are on the crystal's structure and ground state.", "The gap in r²SCAN is typically 20 to 30% too narrow, by our tests.", "With spin–orbit coupling a gap in r²SCAN is usually too narrow, so it needn't be nearer the real one than the gap without."], "structure": {"cell": {"a": 3.92, "c": 11.049}, "sites": [["Be", "2g", 0, 0.5, 0.13], ["Be", "2g", 0, 0.5, 0.6103], ["Te", "1a", 0, 0, 0], ["Te", "2f", 0.5, 0.5, 0.2595], ["Se", "1d", 0, 0, 0.5]], "relaxed_in": "r²SCAN", "starting_structure": "a calculated one, made by putting other elements into a structure from the Materials Project or the Crystallography Open Database and relaxing it with the learned potential PET-OMat"}, "values": {"host_band_gap_eV": 2.63, "stable_charges": [0], "transition_levels": [], "formation_energy_with_fermi_level_at_valence_band_top_eV": {"0": 0.11}, "formation_energy_with_fermi_level_in_mid_gap_eV": 0.11, "growth_for_these_energies": {"favours_the_defect": "most", "chemical_potentials_from_elements_at_0_K_eV": {"Se": -0.95, "Te": 0.0}, "in_equilibrium_with": ["the phases into which the crystal would decompose, in its place", "solid BeSe from the Materials Project", "solid BeTe from the Materials Project"]}}, "ground_state": {"method": "r²SCAN", "program": "our DFT code", "energy_above_hull_meV_per_atom": 28, "magnetic_order": "none"}, "notes_on_the_results": {"notes": ["Charges from +2 to −2 were calculated, in a supercell of 64 atoms whose images lie 11.1 Å apart. There, at one mean-value k-point, away from Γ, VASP relaxed 13 defect structures with PBEsol, and then, with r²SCAN, the best at each charge that the defect held. A relaxation stops, often at its first step in the second functional, once it is predicted to gain under 4 meV more in the first or 8 meV in the second, and that gain is counted. One that runs out of steps may have up to 50 meV left. The size correction (after Kumagai and Oba) uses a static permittivity of 8.1 to 8.2 by axis. Of two sites it is on the one that is lowest at a charge of 0, by 0.02 eV in PBEsol. Its other charges were started only there, and on another site its levels may differ.", "Aligned by the mean electrostatic potential, HSE06's valence-band top lies 0.30 eV below r²SCAN's, and its conduction-band bottom 0.03 eV above r²SCAN's, whose gap is 2.30 eV with the supercell's settings. These values leave out spin–orbit coupling, which narrows the ground state's gap by 0.28 eV. Unless it is said below, a deep level stays put while those edges move, so its depth changes by that edge's shift.", "The defect is neutral at every Fermi level, with no level in the gap.", "At a charge of 0, it has 4 Be at 2.28 Å, where Te had 4 Be at 2.43 Å.", "These energies put the crystal 28 meV per atom above its competing phases of other formulas, which is within the functional's error, so it is taken as level with them, which narrows the chemical potentials' range or fixes them."], "on_the_method": {"known_error": "This sort of defect wasn't checked systematically, but donors' levels deeper than 0.1 eV were 0.4 eV from measured ones on average, and anion vacancies' 0.6 eV; formation energies were 0.5 eV off for Schottky and Frenkel pairs, nearly all in halides, and a like calculation of neutral oxygen vacancies was 0.8 eV off."}}, "run_times": {"this_property": ["Our DFT code, r²SCAN single point (8 atoms, 50 k-points): 6 s on 4 vCPUs (AMD EPYC).", "Our DFT code, HSE06 single point with band energies (8 atoms, 50 k-points, bands at 3 k-points): 40 s on 16 vCPUs (AMD EPYC).", "Our DFT code, r²SCAN single point with band energies (8 atoms, 128 k-points, bands at 4 k-points): 10 s on 4 vCPUs (AMD EPYC).", "Our DFT code, r²SCAN DFPT Γ-point phonons, permittivity and Born charges with their ground state (8 atoms, 100 k-points, further k-points of its own for the field's response): 30 s on 16 vCPUs (AMD EPYC).", "pydefect, finite-size charge corrections, 10 runs: 3 s each on 4 vCPUs (AMD EPYC), summing to 30 s.", "Its runs, timed or not, include those on the perfect crystal, and any on an element, but not those behind its hull of competing phases."]}}